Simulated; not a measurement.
{"formula": "Y8MgC4", "space_group": "C2/m", "property": "relaxed structure and formation energy", "method": {"name": "r²SCAN", "program": "dft", "known_error": "On alloys and other crystals with few anions or none in our tests, it missed measured formation enthalpies by 0.05 eV per atom and volumes by 1.5% on average. Its competing phases and elements may have used any of our builds. Put on one zero, their energies agreed within 0.13 meV per atom in nine of ten, but about one magnetic run in fifty ended in another state."}, "notes": ["The hull is built from a list of measured and predicted phases of these elements, in the same method. Most of those were relaxed by a learned potential and then loosely by DFT, which in a few left the potential's cell as it was.", "In our tests the cohesive energies of 22 transition metals missed by 0.4 eV per atom on average, and a compound carries its elements' errors in proportion.", "The states at the Fermi level are averaged over about 0.1 eV.", "A label such as Y1 counts that element's sites, in the structure's order.", "The formation energy is relative to hcp Y (ferromagnetic in r²SCAN, unlike the real metal; the moments lower that metal by about 40 meV per Y atom), hcp Mg and graphite.", "Our list of phases has no other structure of this formula, so none was compared.", "r²SCAN can give a metal moments that are too large, or that the real one lacks, and can choose the wrong order."], "caution": "Some of these results are doubtful; see the notes after them.", "values": {"formation_energy_eV_per_atom": -0.338, "energy_above_hull_meV_per_atom": 52, "cohesive_energy_eV_per_atom": 5.35, "band_gap_eV": 0.0, "states_at_fermi_level_per_eV_per_atom": 0.49, "unenhanced_sommerfeld_coefficient_mJ_per_K2_per_mol_of_atoms": 1.15, "density_g_per_cm3": 4.42, "volume_Å3_per_atom": 22.67, "magnetic_order": "ferromagnetic", "kind_of_order_is_decided_in_this_method": false, "net_moment_μB_per_formula_unit": 1.18, "dimensions_of_bonding": 3, "is_polar": false, "nearest_neighbours_Å": {"Y–C": 2.48, "Y–Mg": 3.6}, "neighbours": {"Y1": "3 C (2 at 2.48 and 1 at 2.54 Å), 11 Y at 3.42 to 3.63 Å and 1 Mg at 3.93 Å", "Y2 and Y3": "3 C at 2.48 to 2.51 Å, 9 Y at 3.40 to 3.63 Å and 2 Mg at 3.60 to 3.63 Å", "Y4": "3 C (2 at 2.49 and 1 at 2.53 Å) and 11 Y at 3.40 to 3.63 Å", "Mg": "10 Y (4 at 3.60, 4 at 3.63 and 2 at 3.93 Å) and 2 Mg at 3.63 Å", "C1 and C2": "6 Y at 2.48 to 2.54 Å [CY₆ octahedron, angles 86 to 94°]"}, "lowest_mixture_of_other_formulas": [{"formula": "Y2C", "space_group": "R-3m", "share_of_atoms": 0.876, "formation_energy_eV_per_atom": -0.418, "structure_is_from": "the Materials Project"}, {"formula": "Y6Mg23C", "space_group": "Fm-3m", "share_of_atoms": 0.095, "formation_energy_eV_per_atom": -0.118, "structure_is_by_analogy": true}, {"formula": "Y3MgC3", "space_group": "Pmma", "share_of_atoms": 0.029, "formation_energy_eV_per_atom": -0.409, "structure_is_by_analogy": true}], "energy_above_that_mixture_meV_per_atom": 52}, "structure": {"cell": {"a": 17.843, "b": 3.632, "c": 12.295, "beta": 132.29}, "sites": [["Y", "4i", 0.0421, 0, 0.7246], ["Y", "4i", 0.299, 0, 0.9405], ["Y", "4i", 0.3388, 0, 0.6578], ["Y", "4i", 0.3573, 0, 0.4002], ["Mg", "2a", 0, 0, 0], ["C", "4i", 0.1499, 0, 0.4687], ["C", "4i", 0.331, 0, 0.1705]], "relaxed_in": "r²SCAN", "before_relaxation": {"source": "a calculated one from the Alexandria database", "space_group": "C2/m", "cell": {"a": 17.852, "b": 3.632, "c": 12.253, "beta": 132.19}, "sites": [["Y", "4i", 0.0419, 0, 0.7292], ["Y", "4i", 0.2978, 0, 0.9382], ["Y", "4i", 0.3375, 0, 0.6575], ["Y", "4i", 0.3617, 0, 0.4036], ["Mg", "2a", 0, 0, 0], ["C", "4i", 0.1505, 0, 0.4685], ["C", "4i", 0.332, 0, 0.1712]]}}, "notes_on_the_results": {"notes": ["DFT reaches this structure both by itself and after a learned potential has taken the relaxation's first steps. No distortion of lower symmetry was looked for, except any that an order of spins or orbitals brings, so the crystal may be unstable against one.", "Through their 3 C, Y1 and Y4 each share an edge with 1 Y, and corners with 13 Y (Y–C–Y 89 to 180°). Through their 3 C, Y2 and Y3 each share edges with 3 Y, and corners with 9 Y (Y–C–Y 91 to 180°). That count leaves out Mg.", "The magnetic order is undecided, since a rougher run with opposed spins, which are slight within the atomic spheres, ended near or below parallel spins and wasn't followed up."]}, "run_times": {"relaxation_and_ground_state": ["The learned potential PET-MAD, first guess at the structure, which DFT may not use (13 atoms): 19 s on 4 vCPUs (AMD EPYC).", "r²SCAN single point, 2 runs (13 atoms, 40 k-points, spin-polarised): 34 to 35 s each on 4 vCPUs (AMD EPYC).", "r²SCAN single point, 35 runs (13 atoms): from 7 s (180 k-points, light settings) to 72 s (320 k-points, spin-polarised) on 16 vCPUs (AMD EPYC), summing to 21 min.", "r²SCAN relaxation, 8 runs (13 atoms): from 13 s (135 k-points, 5 steps) to 2.0 min (320 k-points, spin-polarised, 7 steps) on 16 vCPUs (AMD EPYC), summing to 7.0 min.", "r²SCAN single point with band energies (13 atoms, 320 k-points, bands at 214 k-points, spin-polarised): 55 s on 16 vCPUs (AMD EPYC).", "Together these used 7.7 vCPU-hours."]}}